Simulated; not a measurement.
{"fragment": "Co(CO)4", "formula": "CoC4O4", "face": "CoSi₂(111)", "about": "Part of a network of reactions for the thermal atomic layer deposition of CoSi2 on itself. The slab was cut from the crystal at rev-vdW-DF2's lattice (a = 5.349 Å), and is 10.7 Å thick, with its lowest 50% of atoms held and Si outermost. In rev-vdW-DF2 it had the lowest surface energy of 18 endings of 9 low-index faces that aren't polar, each in its smallest cell, at chemical potentials midway between those of the film's equilibria with its two neighbouring solids. In rev-vdW-DF2's tests of this slab with Cl, CO and an adatom, a finer k-mesh than the energies' moved an energy of adsorption by up to 0.02 eV (1.6%), a wider cell (where the site was the same) by 0.01 eV (1.2%), and more held layers by 0.09 eV (7.5%), where the percentages are of those energies' mean size.", "method": "Plane-wave PAW DFT. rev-vdW-DF2 made the structures and vibrations, from starts that learned potentials proposed, and r²SCAN+rVV10, optB88-vdW and RPBE are single points on those structures. optB88-vdW is close kin to rev-vdW-DF2, so their agreement shows little, and RPBE has no dispersion, so it binds large fragments too weakly. A star marks what is adsorbed. Each fragment is alone in its cell on a clean face, where a film that grows is crowded and rough. Energies are electronic, with no zero-point energy unless they say so. The slab is Co36Si72, with its lowest 54 atoms held, in a cell of 1.12 nm² by 27.5 Å, with a dipole correction. Its k-mesh is 2×2 shifted for structures and 3×3 shifted for energies, which are extrapolated from a Gaussian smearing of 0.2 eV. Each energy had a search for lower electronic states. rev-vdW-DF2's also tested for a magnet, and the other methods have spin only where it found one. Free molecules and solids were relaxed in rev-vdW-DF2 too, in cells and meshes of their own, and each method has one cutoff for them and the slab. Atoms count as bonded within 1.22 times the sum of their covalent radii plus 0.1 Å, and hollows of different stacking aren't told apart. Wavenumbers are with the slab held still, so by the reduced mass the stretch of a bond to one of its atoms is too low, by up to about half where that atom is much the lighter.", "search": "The learned potential PET-MAD relaxed 112 starts, which were made by bringing the free molecule down onto the face, and as that could put its centre on the slab, 72 more that were docked. It then tried 96 changes to the lowest. Another learned potential relaxed 144 more starts. DFT relaxed 5 of the proposed structures.", "known_errors": ["Against 9 binding energies of H, O and small molecules on Ru, Rh and Ir, derived from measurements, the mean absolute error was 0.33 eV (29% of the mean size) in rev-vdW-DF2, 0.49 (43%) in r²SCAN+rVV10, 0.33 (29%) in optB88-vdW and 0.29 (25%) in RPBE. In rev-vdW-DF2, all of them were too strong. RPBE's error is mostly that of NH₃ and two alkanes, which it binds too weakly or not at all. In rev-vdW-DF2, 7 differences between them of over 0.2 eV (0.61 on average) were 25% off, and 100% had the right sign. So rev-vdW-DF2 missed our pass mark (0.2 eV and 25%, with differences under 50% off and 85% right in sign). Trends between faces are barely tested. No measured case had a halogen, a precursor or a large ligand, or was on Mo or a compound.", "In all 26 whole reactions that were checked against tabulated enthalpies (of metal halides, carbonyls and RuO₄), all four methods put the way from the gaseous precursor to the film too far uphill, by a mean 1.6 to 1.9 eV a molecule (47% to 57% of the mean size). Their spread doesn't show this error, and how it's shared among the steps is unknown.", "A random 75 early fragments were searched again, about three times as hard and from another seed. In rev-vdW-DF2 that found a state over 0.1 eV lower (3% of a mean formation energy) in 6 of them, by at most 0.8 eV. The larger ones among them had had about 50 to 65 starts on PET-MAD, where later ones have 112."], "adsorption_energy_eV": {"reaction": "Co(CO)4(g) → Co(CO)4*", "unpaired_electrons_in_the_gas": 1, "rev-vdW-DF2": -1.89, "r²SCAN+rVV10": -2.08, "optB88-vdW": -1.81, "RPBE": -0.58, "range": "1.50 eV, 94% of their mean size (0.27 eV without RPBE)", "signs": "agree"}, "formation_energy_eV": {"reaction": "Co(solid) + 4 CH4(g) + 4 H2O(g) → Co(CO)4* + 12 H2(g)", "rev-vdW-DF2": 6.75, "r²SCAN+rVV10": 7.75, "optB88-vdW": 6.41, "RPBE": 8.1, "range": "1.69 eV, 23% of their mean size (1.34 eV without RPBE)", "signs": "agree"}, "desorption": {"about": "Whole, by detailed balance with an ideal gas, assuming that every collision sticks with no barrier, on 15 sites a nm². It may react sooner. The adsorbate's atoms vibrate harmonically on a rigid slab, with imaginary modes and those under 50 cm⁻¹ raised to that, which understates the entropy of what is loosely bound.", "°C": [200, 300, 400], "rev-vdW-DF2_zero_point_change_on_adsorbing_eV": 0.06, "free_energy_of_adsorption_at_10_Pa_eV": {"rev-vdW-DF2": [-0.36, -0.06, 0.25], "r²SCAN+rVV10": [-0.55, -0.24, 0.06], "optB88-vdW": [-0.28, 0.02, 0.33]}, "log10_rate_constant_per_s": {"rev-vdW-DF2": [-0.1, 3.3, 5.6], "r²SCAN+rVV10": [-2.1, 1.6, 4.2], "optB88-vdW": [0.8, 4.0, 6.2], "range": [2.9, 2.4, 2.0]}, "unbound_at_this_structure_or_too_weakly_bound_for_a_rate_in": ["RPBE"]}, "in_rev-vdW-DF2": {"bonded": "Co to 1 Co and 1 Si; C to 1 Co and 1 Si; O to 1 Si", "bonds_to_the_slab_Å": {"Co1–Si(s)": [2.44], "Co1–Co(s)": [2.72], "C6–Co(s)": [1.83], "C6–Si(s)": [2.16], "O7–Si(s)": [1.84]}, "own_bonds_Å": {"Co1–C2": 1.79, "C2–O3": 1.15, "Co1–C4": 1.81, "C4–O5": 1.15, "Co1–C6": 1.85, "C6–O7": 1.28, "Co1–C8": 1.78, "C8–O9": 1.15}, "bader_charge_e": -0.83, "bader_charges_e": {"Co1": 0.53, "C2": 0.96, "O3": -1.1, "C4": 0.94, "O5": -1.11, "C6": 0.34, "O7": -1.26, "C8": 0.97, "O9": -1.11}, "work_function_eV": {"clean": 5.15, "with_it": 5.09}, "d_band_centre_of_the_bonded_atoms_when_clean_eV": -1.26, "largest_move_of_a_slab_atom_Å": 0.35, "wavenumbers_cm-1": "30 37 58 68 73 96 101 116 143 155 331 368 385 401 429 453 460 476 499 521 533 544 715 1363 2004 2012 2053", "poses_and_their_eV_above_it_on_the_structures_mesh": [["Co to 1 Co and 1 Si; C to 1 Co", 0.0], ["Co to 1 Co and 1 Si; C to 1 Co and 1 Si; O to 1 Si", 0.0]], "structure_Å": "Co1 0.00 0.00 2.15; C2 0.74 1.22 3.24; O3 1.22 1.95 3.98; C4 -1.70 0.50 2.54; O5 -2.72 0.77 2.97; C6 1.65 -0.26 1.36; O7 2.76 -0.73 1.77; C8 0.01 -1.60 2.93; O9 0.05 -2.61 3.49; Co(s) 1.10 0.19 -0.33; Si(s) -0.90 -0.93 0.08; Si(s) 3.16 -0.94 -0.02"}, "run_times": ["a search for a fragment's poses with the learned potential PET-MAD (117 atoms): 2,709 s on 16 vCPUs (AMD EPYC).", "relaxations with a learned potential, and not DFT (117 atoms): 41 s on one shared H100.", "rev-vdW-DF2 relaxation of a slab, 6 runs (108 to 117 atoms): 32 to 378 s each on 16 vCPUs (AMD EPYC).", "rev-vdW-DF2 single point on a slab, with a search for lower electronic states, 4 runs (108 to 117 atoms): 19 to 416 s each on 16 vCPUs (AMD EPYC).", "r²SCAN+rVV10 single point on a slab, with a search for lower electronic states, 2 runs (108 to 117 atoms): 115 to 282 s each on 16 vCPUs (AMD EPYC).", "optB88-vdW single point on a slab, with a search for lower electronic states, 2 runs (108 to 117 atoms): 45 to 63 s each on 16 vCPUs (AMD EPYC).", "RPBE single point on a slab, with a search for lower electronic states, 2 runs (108 to 117 atoms): 34 to 70 s each on 16 vCPUs (AMD EPYC).", "rev-vdW-DF2 force constants of an adsorbate by finite differences in the DFT code, 2 runs (117 atoms): 567 to 614 s each on 16 vCPUs (AMD EPYC)."]}